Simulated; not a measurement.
{"formula": "K2UI8", "space_group": "C2/m", "property": "Bader charges", "method": {"name": "r²SCAN+rVV10, with Bader's analysis of the density", "program": "our DFT code", "known_error": "In our tests on over 100 crystals, our DFT code's and VASP's mean charges of an element differed by 0.01 e in the median, and by about 0.3 e at most, in perchlorates, where our DFT code's match a calculation with all the electrons."}, "notes": ["Sites are numbered by element in the order of the structure's list, and are given only where an element's atoms differ by 0.05 e or more.", "A Bader charge is not an oxidation state: in a salt it's usually smaller, and in an alloy it also counts how the atoms share the space.", "Our own script averages the atoms' charges, and gives any maximum of the density on a bond between two like atoms of a non-metal or metalloid to those atoms.", "The values leave out spin–orbit coupling.", "The remaining notes are on the crystal's structure and ground state.", "A partly filled 5f shell has several states in r²SCAN, and a calculation can end in one that is up to 0.1 eV per atom above the lowest, with another gap and another ranking of the magnetic orders.", "The ground state's moments on uranium are the spins alone, without the orbital moments that spin–orbit coupling brings. The real moments on uranium, and their order, may be quite different, or they may vanish.", "r²SCAN puts the filled 5f levels of uranium too high and the empty ones too low, so the real gap may be much wider than r²SCAN's, as it was by 1.5 to 2 eV in our tests of three dioxides.", "With spin–orbit coupling a gap in r²SCAN+rVV10 is usually too narrow, so it needn't be nearer the real one than the gap without.", "r²SCAN+rVV10 can choose the wrong magnetic order, or give one to a crystal that really has none."], "caution": "The crystal's structure or ground state is in some doubt; see the notes after the results.", "structure": {"cell": {"a": 15.123, "b": 10.613, "c": 7.549, "beta": 118.47}, "sites": [["K", "4i", 0.3036, 0, 0.6455], ["U", "2a", 0, 0, 0], ["I", "4i", 0.1796, 0, 0.9213], ["I", "4i", 0.4069, 0, 0.3212], ["I", "8j", 0.0971, 0.1957, 0.32]], "relaxed_in": "r²SCAN+rVV10", "starting_structure": "a calculated one from the Alexandria database"}, "values": {"mean_charges_e": {"K": 0.85, "U": 2.01, "I": -0.46}, "charges_of_unlike_sites_e": {"I1": -0.53, "I2": -0.14, "I3": -0.59}, "mean_basin_volumes_Å3": {"K": 23.0, "U": 21.7, "I": 52.7}}, "ground_state": {"method": "r²SCAN+rVV10", "program": "our DFT code", "energy_above_hull_meV_per_atom": 68, "magnetic_order": "antiferromagnetic"}, "notes_on_the_results": {"notes": ["The basins leave out 8% of the cell, where the density is under 0.001 electrons per bohr³.", "The remaining notes are on the crystal's structure and ground state.", "The ground state's band edges weren't searched for again with spin–orbit coupling, so its gap with that may be too wide."]}, "run_times": {"this_property": ["Our DFT code, r²SCAN+rVV10 single point with Bader charges (22 atoms, 40 k-points, spin-polarised): 51 min on 16 vCPUs (Intel Xeon)."]}}